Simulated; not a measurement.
{"formula": "KAsF6", "space_group": "R-3m", "property": "point defect", "of": {"defect": "Mo on As's site"}, "method": {"name": "r²SCAN supercell at one k-point, searched from several starting structures in PBEsol, corrected for its size, and set against HSE06's band edges", "program": "VASP 6.6.1, with our DFT code for the band edges and the permittivity, and pydefect 0.10.1 for the correction"}, "notes": ["Charges from +1 to −1 were calculated, in a supercell of 64 atoms whose images lie 9.8 Å apart. There, at one mean-value k-point, away from Γ, VASP relaxed eleven defect structures with PBEsol, and then, with r²SCAN, the best at each charge that the defect held. A relaxation stops, often at its first step in the second functional, once it is predicted to gain under 4 meV more in the first or 8 meV in the second, and that gain is counted. One that runs out of steps may have up to 50 meV left. The size correction (after Kumagai and Oba) uses a static permittivity of 4.6 to 5.3 by axis.", "Each charge's spin was chosen at a k-point that splits degenerate levels, and in PBEsol unless another came close there, so a higher one may be the true one. Only the nearest neighbours are listed, so longer bonds may be left out.", "The remaining notes are on the crystal's structure and ground state.", "A measured crystal that otherwise matches it is reported with a distortion to a lower symmetry, which the calculated one lacks.", "The gap of a halide in r²SCAN is typically 25 to 35% too narrow, by our tests."], "caution": "Some of these results are doubtful; see the notes after them.", "values": {"stable_charges": null, "transition_levels": null, "formation_energy_with_fermi_level_at_valence_band_top_eV": null, "formation_energy_with_fermi_level_in_mid_gap_eV": null}, "structure": {"cell": {"a": 7.376, "c": 7.153}, "sites": [["K", "3a", 0, 0, 0], ["As", "3b", 0, 0, 0.5], ["F", "18h", 0.1104, 0.8896, 0.6424]], "relaxed_in": "r²SCAN", "starting_structure": "a calculated one from the Materials Project"}, "ground_state": {"method": "r²SCAN", "program": "our DFT code", "energy_above_hull_meV_per_atom": 0, "magnetic_order": "none"}, "notes_on_the_results": {"notes": ["The band edges are HSE06's, by our DFT code, 8.0 eV apart. Aligned by the mean electrostatic potential, HSE06's valence-band top lies 1.17 eV below r²SCAN's, and its conduction-band bottom 0.51 eV above r²SCAN's, whose gap is 6.28 eV with the supercell's settings. Unless it is said below, a deep level stays put while those edges move, so its depth changes by that edge's shift.", "The defect's levels aren't settled, since at a charge of −1 a run didn't finish or didn't settle.", "The study goes on without counting those runs of the defect, so none of the numbers below is settled. As the Fermi level rises through the gap, the defect's charge goes from +1 to 0, then −1. (+1/0) lies 3.76 eV above the valence-band top and 4.20 eV below the conduction-band bottom. (0/−1) lies 6.29 eV above the valence-band top and 1.67 eV below the conduction-band bottom. A missing state could only deepen the donor level.", "At a charge of +1, it has 6 F at 1.83 Å, where As had 6 F at 1.74 Å. At a charge of 0, with one unpaired electron and 88% of the atoms' spin on one Mo, it has 6 F at 1.89 Å, where As had 6 F at 1.74 Å. At a charge of −1, with two unpaired electrons and 90% of the atoms' spin on one Mo, it has 6 F at 1.95 to 1.98 Å, where As had 6 F at 1.74 Å.", "Formation energy, not settled: 0.03 eV with the Fermi level in mid-gap (−3.73 eV at the valence-band top and −1.64 eV at the conduction-band bottom), under the conditions of growth that favour the defect most, with chemical potentials, counted from the elements at 0 K, of −5.16 eV for Mo and −3.18 eV for As, in equilibrium with solid KMoF₆ (structure by analogy). Where the energy is below zero, the defect would form until it had moved the Fermi level.", "At a charge of +1 the defect can capture an electron from the conduction-band bottom, which frees 4.20 eV. Its luminescence isn't settled, since its levels aren't, so these numbers are only for information. The atoms then move, by 2.1 amu^½ Å in mass-weighted distance, and give 1.21 eV to phonons, so the emission peaks at 3.00 eV. Of that relaxation, 0.66 eV is the correction for the cell's size, mostly for the ions' polarisation beyond it. The motion and its forces are only those within the cell. By the forces that set off that motion, the phonons' mean energy is 75 meV, and so the Huang–Rhys factor is 16. That makes the band 0.71 eV wide at half its height in the cold, and 0.75 eV at 300 K. The two states' parabolas cross 1.9 eV up, which is the classical barrier to capture without light. Any error in HSE06's gap passes into these energies.", "At a charge of −1 at least one starting structure didn't settle, or rearranged the whole cell, and is left out. Where Mo has a partly filled d or f shell, its levels are less sure, since r²SCAN misplaces such a shell.", "Another form of this crystal is 2 meV per atom lower, so this one may be unstable to a distortion that this supercell can't hold."], "on_the_method": {"known_error": "Twenty donors' levels were 0.15 eV from measured ones on average, but the seven deeper than 0.1 eV were 0.4 off and the worst 1.4; formation energies were 0.5 eV off for Schottky and Frenkel pairs, nearly all in halides, and a like calculation of neutral oxygen vacancies was 0.8 eV off."}}, "run_times": {"this_property": ["Our DFT code, r²SCAN single point (8 atoms, 100 k-points): 7 s on 4 vCPUs (AMD EPYC).", "Our DFT code, HSE06 single point (8 atoms, 54 k-points): 8 s on 16 vCPUs (AMD EPYC).", "Our DFT code, r²SCAN single point with band energies (8 atoms, 160 k-points, bands at 4 k-points): 10 s on 4 vCPUs (AMD EPYC).", "Our DFT code, r²SCAN DFPT Γ-point phonons, permittivity and Born charges with their ground state (8 atoms, 100 k-points, further k-points of its own for the field's response): 16 s on 16 vCPUs (AMD EPYC).", "pydefect, finite-size charge corrections, 10 runs: 2 to 3 s each on 4 vCPUs (AMD EPYC), summing to 23 s.", "Its runs, timed or not, include those on the perfect crystal, and any on an element, but not those behind its hull of competing phases."]}}